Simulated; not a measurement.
{"formula": "SrCaSi2", "space_group": "Amm2", "property": "electric field gradients and quadrupole couplings", "method": {"name": "r²SCAN", "program": "dft", "known_error": "In our tests on 74 crystals, 83 quadrupole couplings of various elements lay typically 10% from the measured ones, and within 25% four times in five, though small ones can be far off."}, "notes": ["The gradients are for atoms at rest. Vzz is the tensor's principal value of largest size. A coupling is the size of eQVzz/h, for the isotope's tabulated quadrupole moment Q (Stone, IAEA, INDC(NDS)-0833, 2021). A site's number counts its element's sites in the structure's order."], "caution": "Some of these results are doubtful; see the notes after them.", "structure": {"cell": {"a": 3.977, "b": 4.672, "c": 11.096}, "sites": [["Sr", "2a", 0, 0, 0], ["Ca", "2b", 0.5, 0, 0.2757], ["Si", "2a", 0, 0, 0.7101], ["Si", "2b", 0.5, 0, 0.5793]], "relaxed_in": "r²SCAN", "starting_structure": "a calculated one from the Open Quantum Materials Database"}, "values": {"sites": {"Sr": {"Vzz_1e21_V_per_m2": -1.06, "asymmetry": 0.45, "isotope": "87Sr", "quadrupole_coupling_size_MHz": 7.8, "highest_NQR_line_MHz": 1.28}, "Ca": {"Vzz_1e21_V_per_m2": -1.02, "asymmetry": 0.65, "Vzz_axis": "along a", "isotope": "43Ca", "quadrupole_coupling_size_MHz": 1.01, "highest_NQR_line_MHz": 0.206}, "Si1": {"Vzz_1e21_V_per_m2": 3.11, "asymmetry": 0.81}, "Si2": {"Vzz_1e21_V_per_m2": -3.72, "asymmetry": 0.65}}}, "ground_state": {"method": "r²SCAN", "program": "dft", "energy_above_hull_meV_per_atom": 13, "magnetic_order": "none"}, "notes_on_the_results": {"notes": ["At Sr, Si1 and Si2, a coarser mesh of k-points may change the gradient by up to a quarter, or by 0.04 × 10²¹ V/m² where it is small.", "Where the asymmetry is near 1, Vzz's sign and axis say little."]}, "run_times": {"this_property": ["r²SCAN single point with electric field gradients, 2 runs (4 atoms): 12 s (3,840 k-points) and 26 s (9,792 k-points) on 16 vCPUs (AMD EPYC)."]}}